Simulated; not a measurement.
{"formula": "Hf2ZrTaCo8", "space_group": "R3m", "property": "magnetic ground state among collinear orders", "method": {"name": "r²SCAN", "program": "dft", "known_error": "On metals of V to Ni other than oxides and halides in our tests, it told rightly whether a magnet has a net moment or is an antiferromagnet in 82 of 96, made strong magnets' net moments 14% too large on average, and gave moments to 13 of 22 that have no magnetic order. Its competing phases and elements may have used any of our builds. Put on one zero, their energies agreed within 0.13 meV per atom in nine of ten, but about one magnetic run in fifty ended in another state."}, "notes": ["The moments are spins alone, and a site's is that within a sphere whose radius is about 0.4 of its atom's shortest bond.", "A label such as Hf1 counts that element's sites, in the structure's order.", "The values with spin–orbit coupling rest on a further run, with no atom moved and the spins started along c. All the others leave it out.", "The polarisation is averaged over about 0.1 eV.", "Moments that are too large can reverse the polarisation's sign, as they do in iron.", "r²SCAN puts the magnetic metals Cr, Fe and Co too low in energy beside many of their compounds, so one that has been made can seem unstable, most of all where that element is among its competing phases.", "In our tests r²SCAN made most magnetic metals' net moments too large, a few by over half. A weak moment can be several times too large, and even a large one may not be real."], "caution": "Some of these results are doubtful; see the notes after them.", "structure": {"cell": {"a": 4.859, "c": 23.76}, "sites": [["Hf", "3a", 0, 0, 0], ["Hf", "3a", 0, 0, 0.377], ["Zr", "3a", 0, 0, 0.5036], ["Ta", "3a", 0, 0, 0.8754], ["Co", "3a", 0, 0, 0.1897], ["Co", "3a", 0, 0, 0.6894], ["Co", "9b", 0.1664, 0.8336, 0.773], ["Co", "9b", 0.1667, 0.8333, 0.2725]], "relaxed_in": "r²SCAN", "starting_structure": "a calculated one, made by putting other elements into a structure from the Materials Project or the Crystallography Open Database and relaxing it with the learned potential PET-OMat"}, "values": {"magnetic_order": "ferromagnetic", "kind_of_order_is_decided_in_this_method": true, "net_moment_μB_per_formula_unit": 8.95, "magnetisation_T": 0.64, "site_moments_μB": {"Hf1": -0.24, "Hf2": -0.27, "Zr": -0.21, "Ta": -0.13, "Co1": 1.41, "Co2": 1.35, "Co3": 1.39, "Co4": 1.4}, "spin_polarisation_at_fermi_level_percent": 33, "with_spin_orbit": {"sizes_of_spin_moments_μB": {"Hf": 0.25, "Zr": 0.22, "Ta": 0.15, "Co": 1.37}, "net_spin_moment_μB_per_formula_unit": 8.74}, "without_it_on_the_same_k_points": {"sizes_of_spin_moments_μB": {"Hf": 0.26, "Zr": 0.22, "Ta": 0.15, "Co": 1.37}, "net_spin_moment_μB_per_formula_unit": 8.74}, "list_of_orders": [{"order": "parallel spins", "energy_meV_per_magnetic_atom": 0}, {"order": "spins opposed in all of the Co1–Co4 pairs at 2.42 Å, none of the Co1–Co3 pairs at 2.43 Å, none of the Co2–Co3 pairs at 2.43 Å and none of the Co2–Co4 pairs at 2.43 Å", "energy_meV_per_magnetic_atom": 13.6}, {"order": "spins opposed in none of the Co1–Co4 pairs at 2.42 Å, all of the Co1–Co3 pairs at 2.43 Å, none of the Co2–Co3 pairs at 2.43 Å and none of the Co2–Co4 pairs at 2.43 Å", "energy_meV_per_magnetic_atom": 25}]}, "ground_state": {"method": "r²SCAN", "program": "dft", "energy_above_hull_meV_per_atom": 63}, "notes_on_the_results": {"notes": ["By their coarse meshes of k-points, the list's energies can be several meV off.", "The opposed moments on Hf are too small to count in the order's name, and over 0.5 μB they would make it ferrimagnetic.", "This is the lowest state found from 19 collinear starts. The list's distances and energies, per Co, are from rougher runs with fewer k-points, on the structure relaxed from parallel spins. With the two compared states relaxed and with the full k-points, the best other state lies 11.8 meV per Co higher. The best other state turns over less often than the simplest orders do, as with two layers up and two down, or unevenly, as with one spin in four. Against parallel spins, the lowest of the simplest lies at +35 meV per Co with the full k-points. The list leaves out further states, from +31 up."]}}